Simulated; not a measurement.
{"formula": "ScN", "space_group": "Fm-3m", "property": "phonon spectrum", "method": {"name": "harmonic phonons by finite displacements in r²SCAN", "program": "The DFT code for the forces and phonopy 4.13 for the interpolation, with our own scripts for the force constants and sums", "known_error": "In our tests of r²SCAN on insulators without moments, the highest optical frequency at Γ, without any longitudinal shift, was typically 1.3% from the measured one (91 crystals) and the entropy at 298 K 1.2% (62), with nine in ten within about 6 and 4%, but one soft polar mode was 30% too low."}, "notes": ["The force constants are from frozen waves at 16 distinct wavevectors, on a superlattice that is at least 19 Å across.", "The LO–TO splitting is from Born charges and ε∞ found by perturbation theory with r²SCAN.", "The optical frequencies at Γ are without the shift of the longitudinal modes.", "The sums over the modes are given whether or not the crystal survives to each temperature, and leave out anharmonicity and thermal expansion.", "An instability between the calculated wavevectors could be missed, as could a weak one to a uniform strain.", "The Debye temperature is that of a Debye spectrum with the same mean frequency, and can lie far from the usual one, which rests on the sound waves.", "The dispersion's lines are in the reciprocal axes of the conventional cell, and run from Γ up to the wave that doubles the primitive cell. A point with * is interpolated, which is least sure for the lowest branches, and can make a real mode imaginary. At ζ = 0 the longitudinal modes have their shift for that direction."], "caution": "The crystal's structure or ground state is in some doubt; see the notes after the results.", "values": {"has_imaginary_modes": false, "highest_frequency_cm-1": 673, "optical_frequencies_at_gamma_cm-1": [300, 300, 300], "highest_longitudinal_frequency_at_gamma_cm-1": 656, "frequencies_at_zone_boundary_cm-1": {"L": [212, 212, 443, 443, 470, 648], "X": [251, 251, 336, 378, 378, 551]}, "dispersion_cm-1": {"(ζ, 0, 0)": {"ζ = 0": [0, 0, 0, 300, 300, 656], "ζ = 1/4*": [113, 113, 170, 325, 325, 661], "ζ = 1/2*": [195, 195, 282, 353, 353, 632], "ζ = 3/4*": [241, 241, 327, 371, 371, 584], "ζ = 1": [251, 251, 336, 378, 378, 551]}, "(ζ, ζ, 0)": {"ζ = 0": [0, 0, 0, 300, 300, 656], "ζ = 1/4*": [128, 158, 245, 354, 384, 664], "ζ = 1/2*": [203, 263, 382, 439, 453, 629], "ζ = 3/4*": [243, 321, 344, 427, 519, 533], "ζ = 1": [251, 251, 336, 378, 378, 551]}, "(ζ, ζ, ζ)": {"ζ = 0": [0, 0, 0, 300, 300, 656], "ζ = 1/8*": [92, 92, 164, 333, 333, 663], "ζ = 1/4*": [159, 159, 307, 391, 391, 673], "ζ = 3/8*": [199, 199, 423, 429, 429, 658], "ζ = 1/2": [212, 212, 443, 443, 470, 648]}}, "density_of_states": {"bin_width_cm-1": 40, "percent_of_modes": [0, 0, 1, 2, 4, 12, 11, 6, 8, 11, 12, 13, 4, 3, 4, 5, 5]}, "mean_frequency_cm-1": 381, "mean_frequency_by_element_cm-1": {"Sc": 284, "N": 478}, "debye_temperature_of_the_mean_frequency_K": 731, "widest_gap_cm-1": 0, "zero_point_energy_meV_per_atom": 70.9, "vibrational_free_energy_meV_per_atom": {"50 K": 71, "100 K": 70, "200 K": 65, "298 K": 53, "600 K": -19, "1000 K": -171}, "vibrational_entropy_J_per_K_mol_atoms": {"50 K": 0.2, "100 K": 1.9, "200 K": 8.5, "298 K": 15.1, "600 K": 30.0, "1000 K": 42.1}, "isochoric_heat_capacity_J_per_K_mol_atoms": {"50 K": 0.8, "100 K": 5.1, "200 K": 14.1, "298 K": 18.7, "600 K": 23.1, "1000 K": 24.3}, "isochoric_specific_heat_at_298_K_J_per_g_K": 0.635, "mean_on_site_force_constant_N_per_m": {"Sc": 238, "N": 197}, "rms_displacement_along_one_axis_at_298_K_Å": {"Sc": 0.056, "N": 0.061}, "rms_displacement_along_one_axis_at_0_K_Å": {"Sc": 0.038, "N": 0.052}}, "measured": ["Measured: Debye temperature 721 K.", "Measured: heat capacity 37.1 J/(mol K) (298.15 K).", "Measured: heat capacity 37 J/(mol K), or 18.5 J/(K·mol of atoms).", "Measured: heat capacity 37.1 J/(mol K), or 18.6 J/(K·mol of atoms) (298.15 K).", "Measured on ScN (Fm-3m): highest zone-centre phonon 340.7 cm⁻¹ (film, spectroscopic ellipsometry).", "Measured: standard entropy 29.7 J/(mol K), or 14.8 J/(K·mol of atoms) (cubic, 298 K).", "Measured: standard entropy 7.1 cal/(mol K) (298 K).", "Measured: standard entropy 29.7 J/(mol K) (298.15 K).", "Measured on ScN (Fm-3m): zone-centre LO phonon 677 cm⁻¹ (film)."], "structure": {"cell": {"a": 4.498}, "sites": [["Sc", "4a", 0, 0, 0], ["N", "4b", 0.5, 0.5, 0.5]], "relaxed_in": "r²SCAN", "starting_structure": "a measured one from the Crystallography Open Database"}, "ground_state": {"method": "r²SCAN", "program": "dft", "energy_above_hull_meV_per_atom": 0, "magnetic_order": "none"}, "notes_on_the_results": {"notes": ["The zone's boundary is listed only where a wave doubles the cell. The softest mode there has 100% of its kinetic energy on Sc, and moves the atoms mostly across the wavevector. Sc moves furthest.", "The spectrum has no gap wider than 6 cm⁻¹.", "The remaining notes are on the crystal's structure and ground state.", "In r²SCAN, a gap as narrow as this crystal's is often half the real one, or less."]}, "run_times": {"this_property": ["r²SCAN single point, 6 runs: from 2 s (2 atoms, 3,456 k-points) to 27 s (4 atoms, 1,728 k-points) on 4 vCPUs (AMD EPYC), summing to 81 s.", "r²SCAN single point, 22 runs: from 7 s (6 atoms, 1,152 k-points) to 31 s (12 atoms, 576 k-points) on 16 vCPUs, summing to 6.0 min.", "r²SCAN DFPT permittivity and Born charges with their ground state (2 atoms, 10×10×10 k-mesh, 10×10×10 k-mesh for the field's response in a reduced basis): 16 s on 4 vCPUs (Intel Xeon).", "phonopy, phonon spectrum and thermal properties from given force constants (2 atoms): 5 s on 4 vCPUs (AMD EPYC).", "phonopy, phonon density of states from given force constants (2 atoms): 6 s on 4 vCPUs (AMD EPYC).", "phonopy, phonon dispersion from given force constants (2 atoms): 6 s on 4 vCPUs (AMD EPYC).", "Together these used 1.7 vCPU-hours."]}}